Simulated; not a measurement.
{"formula": "NaLi2AlH6", "space_group": "R3", "property": "orbital make-up of the electronic states", "method": {"name": "r²SCAN, with Löwdin's projections of the states", "program": "our DFT code", "known_error": "In our tests on 61 crystals, our DFT code and VASP agreed within 0.05 eV on a centre and 1 point on a share nine times in ten, but another choice of orbitals often changes a share by 10 to 60% of itself, and typically moves a centre by 0.1 eV, or by 0.3 for an early metal's d and 0.7 for a metal's p."}, "notes": ["Our DFT code projects the states on free atoms' orbitals, made orthogonal by Löwdin's method, and our own script averages over energy, so counts and shares are approximate.", "A shell's centre is the mean energy of the middle 80% of its filled states, over all its element's atoms, and its marks are the means around their 10% and 90% points. Its count includes its share of the bonds, so a formally empty shell has one too.", "Energies are from the valence-band top, and states are counted down to −12 eV, or −17 for Al 3p. A shell may have gaps between its marks, so its centre is a mean and needn't be a level. Weight in a distant band can pull a mark far out, and the centre too.", "The shares of the highest filled and the lowest empty state are means over any states that are degenerate with them. Those within 0.3 eV can differ, since a flatter band nearby can outweigh that state.", "The remaining notes are on the crystal's structure and ground state.", "The gap in r²SCAN is typically 20 to 30% too narrow, by our tests."], "caution": "Some of these results are doubtful; see the notes after them.", "structure": {"cell": {"a": 4.934, "c": 13.477}, "sites": [["Na", "3a", 0, 0, 0], ["Li", "3a", 0, 0, 0.2156], ["Li", "3a", 0, 0, 0.7271], ["Al", "3a", 0, 0, 0.5275], ["H", "9b", 0.0324, 0.3612, 0.1266], ["H", "9b", 0.0842, 0.71, 0.2768]], "relaxed_in": "r²SCAN", "starting_structure": "a calculated one from the Alexandria database"}, "values": {"filled_shells": {"Al 3p": {"electrons_per_atom": 2.1, "centre_eV": -2.75, "lower_mark_eV": -3.6, "upper_mark_eV": -2.0}, "H 1s": {"electrons_per_atom": 1.4, "centre_eV": -1.9, "lower_mark_eV": -5.3, "upper_mark_eV": -0.2}}, "shares_within_0.3_eV_of_the_valence_band_top_percent": {"H 1s": 93, "Al 3p": 1, "the rest": 6}, "shares_within_0.3_eV_of_the_conduction_band_bottom_percent": {"Al 3p": 3, "H 1s": 2, "the rest": 95}, "shares_of_the_highest_filled_state_percent": {"H 1s": 95, "Al 3p": 1, "the rest": 4}, "shares_of_the_lowest_empty_state_percent": {"Al 3p": 2, "H 1s": 1, "the rest": 97}}, "ground_state": {"method": "r²SCAN", "program": "our DFT code", "energy_above_hull_meV_per_atom": 21, "magnetic_order": "none"}, "notes_on_the_results": {"notes": ["The rest of the states lies in shells that aren't named, such as most elements' outer s, or in no orbital, as between the atoms. At the conduction-band bottom it is so large that the named shells are a poor description. Most metals' empty p shells aren't projected on, so their neighbours' counts and shares take in part of that weight."]}, "run_times": {"this_property": ["Our DFT code, r²SCAN single point with density of states (10 atoms, 6×6×6 k-mesh, 14×14×14 k-mesh for the density of states): 12 s on 16 vCPUs (Intel Xeon)."]}}